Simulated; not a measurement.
{"formula": "FeNi5Zn2", "space_group": "I4/mmm", "property": "Bader charges", "method": {"name": "r²SCAN, with Bader's analysis of the density", "program": "our DFT code", "known_error": "In our tests on over 100 crystals, our DFT code's and VASP's mean charges of an element differed by 0.01 e in the median, and by about 0.3 e at most, in perchlorates, where our DFT code's match a calculation with all the electrons."}, "notes": ["Sites are numbered by element in the order of the structure's list, and are given only where an element's atoms differ by 0.05 e or more.", "A Bader charge is not an oxidation state: in a salt it's usually smaller, and in an alloy it also counts how the atoms share the space.", "Our own script averages the atoms' charges, and gives any maximum of the density on a bond between two like atoms of a non-metal or metalloid to those atoms.", "Electrons between the atoms, as in an electride, count as an atom's unless the density has a maximum there.", "The remaining notes are on the crystal's structure and ground state.", "r²SCAN puts the magnetic metals Cr, Fe and Co too low in energy beside many of their compounds, so one that has been made can seem unstable, most of all where that element is among its competing phases.", "r²SCAN can give a metal moments that are too large, or that the real one lacks, and can choose the wrong order."], "structure": {"cell": {"a": 3.632, "c": 13.642}, "sites": [["Fe", "2a", 0, 0, 0], ["Ni", "2b", 0, 0, 0.5], ["Ni", "8g", 0, 0.5, 0.1214], ["Zn", "4e", 0, 0, 0.2503]], "relaxed_in": "r²SCAN", "starting_structure": "a calculated one from the Alexandria database"}, "values": {"mean_charges_e": {"Fe": 0.52, "Ni": -0.18, "Zn": 0.2}, "charges_of_unlike_sites_e": {"Ni1": -0.09, "Ni2": -0.21}, "mean_basin_volumes_Å3": {"Fe": 10.2, "Ni": 11.5, "Zn": 11.2}}, "ground_state": {"method": "r²SCAN", "program": "our DFT code", "energy_above_hull_meV_per_atom": 30, "magnetic_order": "antiferromagnetic"}, "run_times": {"this_property": ["Our DFT code, r²SCAN single point with Bader charges (16 atoms, 484 k-points, spin-polarised): 48 s on 16 vCPUs (AMD EPYC)."]}}